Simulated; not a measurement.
{"what": "The passage of one Al atom through monolayer 1H-WSe₂ with no defect, at 4% biaxial tension.", "series": ["Metals through monolayer 1H-WSe₂ with no defect, at 4% biaxial tension (the metal changes)", "Al through monolayer 1H-WSe₂ with no defect, under biaxial tension (the strain changes)"], "method": "Plane-wave PAW DFT in our DFT code, with a smooth cutoff about 450 eV, Gaussian smearing of 0.01 eV, a dipole correction and a search for lower electronic states at each minimum and top. Structures, and every value that names no other method, are from r²SCAN+rVV10 on Γ alone, at its own lattice constant. The values of HSE06+rVV10, rev-vdW-DF2, RPBE are single points at those structures, and not their own minima or saddles. HSE06's rVV10 has our DFT code's own fitted damping. RPBE has no dispersion. Each value under energies includes the change that r²SCAN+rVV10 gave on a Γ-centred 3×3 k-mesh. The periodic cell is neutral, with one guest, and the sheet free-standing, with no substrate, metal film or field. Energies are static, with no zero-point or thermal terms, and with collinear spin and no spin–orbit coupling.", "search": "The learned potential PET-MAD-S 1.6 proposed the structures: it dropped the atom on up to ten spots of each face (or of one, where they're alike) and put it at 16 random places in the sheet, all within 2.6 Å of the cell's middle, and relaxed 4 ways through, of which 2 had their minima relaxed in DFT. The minima and tops given here were then relaxed in r²SCAN+rVV10, with every atom free and the cell fixed, the tops by a climbing elastic band. The atom was also dropped on any of the usual sites that those lacked in r²SCAN+rVV10 itself. The path is the lowest over all those hops, which may be joined through copies by symmetry. Hops that looked far lower than the highest weren't climbed. No search was made for a path on which one of the sheet's atoms goes on in the guest's place, so a lower route may exist.", "lab_check": "The barriers are unchecked, as we found no measured one for a metal's passage through a known opening. Against related measurements, mostly on supported sheets or bulk crystals, r²SCAN+rVV10 missed two of our marks. Taking a top under the free atom's energy plus 0.3 eV as passable, it gave 4 of 5 reported outcomes (3 of them inferred with DFT's help), but not the only one that was blocked, Au at bilayer silica. For K on graphene it gave a binding 46% (0.46 eV) stronger, and a height just over 7% lower, than those on graphite, against marks of 25% and 7%. It met our marks on 6 bond lengths in graphene's holes (1.2% off on average; 4 are EXAFS fits of N-doped carbon powders) and on adatoms' sites and magnetism (5 of 6 right, but not Co's site).", "known_errors": "The search can miss a lower path or minimum. A second one, with other random starts and twice the effort, moved 5 of 58 random cases' barriers by over 0.1 eV: one down by 0.4 eV (53%), and four up by 8 to 14%. Another learned potential led DFT to a barrier over 0.1 eV lower in 2 of 27 (by 4 to 5%), and to such a deeper minimum in 1 of 28 (by 7% of its binding). Cells about twice as large moved 10 barriers by 0.05 eV on average (1.5% of their mean, but 45% of the smallest), and their binding energies by up to 7%, though the cases that depend most on the k-mesh weren't among them. In 4 cases VASP, on the same structures, differed by up to 0.02 eV in the barrier (at most 8%) and up to 0.13 eV in the binding energy (29% of that one).", "definitions": "A minimum counts if the guest has pulled none of the sheet's atoms from its place, or else only where no other was found. A landing is the lowest such one that an atom dropped from that side relaxed into, which can lie within the sheet, or at which the proposed paths stopped at over 2.2 Å from the middle on that side, if the way from there has the same top. A barrier is the path's top over that landing, so it leaves out the energy to get away again afterwards. The binding energy is the free atom's and the empty sheet's, less that of the deepest minimum that counts, which needn't lie on the path. A height is over the sheet's middle plane, as that lies about the atom. The solid metal is fcc Al.", "empty_sheet": {"cell": "W27Se54", "unstrained_lattice_constant_A": 3.299, "faces_are_alike": true, "widest_straight_channel_radius_to_the_nuclei_A": 1.98, "cell_moment_muB": {"r²SCAN+rVV10": 0.0, "HSE06+rVV10": 0.0, "rev-vdW-DF2": 0.0, "RPBE": 0.0}, "highest_filled_and_lowest_empty_level_from_the_upper_vacuum_eV": {"r²SCAN+rVV10": [-5.41, -4.29], "HSE06+rVV10": [-5.66, -4.18]}}, "free_atom_moment_muB": {"r²SCAN+rVV10": 1.0, "HSE06+rVV10": 1.0, "rev-vdW-DF2": 1.0, "RPBE": 1.0}, "outcome": "In its deepest minimum the guest has taken the site of one W, which it has pushed 1.7 Å away. That minimum still counts, as that atom keeps at least half of its bonds.", "energies": {"barrier_from_above_eV": {"r²SCAN+rVV10": 1.49, "HSE06+rVV10": 1.5, "rev-vdW-DF2": 1.7, "RPBE": 1.67}, "binding_energy_eV": {"r²SCAN+rVV10": 1.71, "HSE06+rVV10": 2.17, "rev-vdW-DF2": 1.14, "RPBE": 0.61}, "top_over_the_free_atom_eV": {"r²SCAN+rVV10": -0.04, "HSE06+rVV10": -0.16, "rev-vdW-DF2": 0.26, "RPBE": 0.73}, "top_over_the_deepest_minimum_eV": {"r²SCAN+rVV10": 1.67, "HSE06+rVV10": 2.01, "rev-vdW-DF2": 1.4, "RPBE": 1.34}, "deepest_minimum_over_the_solid_metal_eV": {"r²SCAN+rVV10": 2.02}, "top_over_the_solid_metal_eV": {"r²SCAN+rVV10": 3.69}}, "agreement": {"barrier_from_above": "The 4 functionals span 0.21 eV (14% of r²SCAN+rVV10's value), and agree on the sign.", "binding_energy": "The 4 functionals span 1.56 eV (91% of r²SCAN+rVV10's value), and agree on the sign.", "top_over_the_free_atom": "The 4 functionals span 0.89 eV, and differ in sign."}, "rates": {"about": "log₁₀ of the passages a second of an atom at the upper landing, by Arrhenius's law with an assumed, and not calculated, attempt frequency of 10¹³ per second. It leaves out getting away on the far side, and the atom's leaving by easier ways.", "at_100_C": {"r²SCAN+rVV10": -7.1, "HSE06+rVV10": -7.3, "rev-vdW-DF2": -10.0, "RPBE": -9.6, "spread_in_decades": 2.8}, "at_400_C": {"r²SCAN+rVV10": 1.8, "HSE06+rVV10": 1.8, "rev-vdW-DF2": 0.3, "RPBE": 0.5, "spread_in_decades": 1.6}}, "landing_from_above": {"height_A": 3.37, "nearest_neighbours_A": {"Se": [2.71, 2.71, 2.71], "W": [3.35]}, "guest_hirshfeld_moment_muB": 0.01, "guest_bader_charge_e": 0.88, "largest_move_of_a_sheet_atom_A": 0.06, "cell_moment_muB": {"r²SCAN+rVV10": 1.0, "HSE06+rVV10": 1.0, "rev-vdW-DF2": 1.0, "RPBE": 1.0}, "about_the_moments": "On the finer k-mesh r²SCAN+rVV10 gives the cell 0.56 μB, so these moments, and the splitting of any levels, come partly from the coarser one.", "highest_filled_and_lowest_empty_level_from_the_upper_vacuum_eV": {"r²SCAN+rVV10": [-4.25, -4.15], "HSE06+rVV10": [-4.32, -4.04]}}, "deepest_minimum": {"height_A": 0.0, "nearest_neighbours_A": {"Se": [2.38, 2.38], "W": [2.49, 2.73]}, "guest_hirshfeld_moment_muB": 0.01, "guest_bader_charge_e": 1.97, "sheet_bonds_opened": ["Se–W from 2.56 to 4.34 Å", "Se–W from 2.56 to 4.34 Å"], "sheet_bonds_made": ["Se–W from 4.28 to 2.67 Å", "Se–W from 4.28 to 2.67 Å"], "largest_move_of_a_sheet_atom_A": 1.68, "cell_moment_muB": {"r²SCAN+rVV10": 1.0, "HSE06+rVV10": 1.0, "rev-vdW-DF2": 1.0, "RPBE": 1.0}, "highest_filled_and_lowest_empty_level_from_the_upper_vacuum_eV": {"r²SCAN+rVV10": [-5.21, -4.67], "HSE06+rVV10": [-5.48, -4.51]}}, "top_of_the_path": {"height_A": 1.83, "nearest_neighbours_A": {"Se": [2.23, 2.51, 2.52], "W": [2.4]}, "guest_hirshfeld_moment_muB": 0.1, "guest_bader_charge_e": 2.01, "sheet_bonds_opened": ["Se–W from 2.56 to 4.11 Å"], "largest_move_of_a_sheet_atom_A": 1.04, "cell_moment_muB": {"r²SCAN+rVV10": 1.0, "HSE06+rVV10": 1.0, "rev-vdW-DF2": 1.0, "RPBE": 1.0}, "highest_filled_and_lowest_empty_level_from_the_upper_vacuum_eV": {"r²SCAN+rVV10": [-4.48, -4.23], "HSE06+rVV10": [-4.72, -4.09]}, "energy_of_bending_the_sheet_alone_eV": 3.56}, "path": {"about": "From above to below, in r²SCAN+rVV10, without the finer mesh. Energies count from the landing from above, and the images' include the smearing's entropy.", "steps": [{"minimum_eV": 0.0, "height_A": 3.37, "nearest_neighbours_A": {"Se": [2.71, 2.71, 2.71], "W": [3.35]}}, {"hop": "climbed", "top_eV": 1.59, "images_height_A": [3.37, 2.93, 2.44, 1.83, 1.38, 1.04, 0.73, 0.36, 0.0], "images_eV": [0.0, 0.94, 1.38, 1.59, 1.45, 1.19, 1.18, 0.19, -0.1], "images_cell_moment_muB": [1.0, 1.0, 1.0, 1.0, 1.0, 1.0, 1.0, 1.0, 1.0]}, {"minimum_eV": -0.1, "height_A": 0.0, "nearest_neighbours_A": {"Se": [2.38, 2.38], "W": [2.49, 2.73]}}, {"hop": "a copy of another by symmetry", "top_eV": 1.59, "images_height_A": [-0.0, -0.36, -0.73, -1.04, -1.38, -1.83, -2.44, -2.93, -3.37], "images_eV": [-0.1, 0.19, 1.18, 1.19, 1.45, 1.59, 1.38, 0.94, 0.0], "images_cell_moment_muB": [1.0, 1.0, 1.0, 1.0, 1.0, 1.0, 1.0, 1.0, 1.0]}, {"minimum_eV": 0.0, "height_A": -3.37, "nearest_neighbours_A": {"Se": [2.71, 2.71, 2.71], "W": [3.35]}}], "higher_paths_tops_eV": [2.4]}, "structures": {"about": "Cartesian positions in Å, from r²SCAN+rVV10, of the guest and of 24 of the sheet's atoms about its way.", "cell": [[15.44, 8.914, 0.0], [-15.44, 8.914, 0.0], [0.0, 0.0, 17.0]], "empty": ["W 5.15 -0.99 0.00", "W 3.43 1.98 0.00", "Se 5.15 0.99 1.62", "Se 5.15 0.99 -1.62", "W 0.00 1.98 0.00", "Se 1.72 0.99 1.62", "Se 1.72 0.99 -1.62", "Se 0.00 3.96 1.62", "Se 0.00 3.96 -1.62", "W 0.00 -3.96 0.00", "Se 1.72 -4.95 1.62", "Se 1.72 -4.95 -1.62", "W -1.72 -0.99 0.00", "Se 0.00 -1.98 1.62", "Se 0.00 -1.98 -1.62", "W 3.43 -3.96 0.00", "W 1.72 -0.99 0.00", "Se 3.43 -1.98 1.62", "Se 3.43 -1.98 -1.62", "Se -3.43 -1.98 1.62", "Se -3.43 -1.98 -1.62", "W -3.43 1.98 0.00", "Se -1.72 0.99 1.62", "Se -1.72 0.99 -1.62"], "landing_from_above": ["Al 1.72 -0.99 3.41", "W 5.17 -0.96 0.01", "W 3.47 1.99 0.01", "Se 5.18 1.01 1.64", "Se 5.16 1.00 -1.62", "W -0.04 1.99 0.01", "Se 1.72 1.05 1.64", "Se 1.72 0.98 -1.57", "Se -0.01 3.98 1.62", "Se -0.01 3.96 -1.62", "W 0.01 -4.00 0.01", "Se 1.72 -4.99 1.64", "Se 1.72 -4.96 -1.62", "W -1.74 -0.96 0.01", "Se -0.05 -2.01 1.63", "Se 0.01 -1.98 -1.57", "W 3.42 -4.00 0.01", "W 1.72 -0.99 0.06", "Se 3.48 -2.01 1.63", "Se 3.42 -1.98 -1.57", "Se -3.45 -1.98 1.62", "Se -3.43 -1.97 -1.62", "W -3.44 1.99 0.00", "Se -1.75 1.01 1.64", "Se -1.73 1.00 -1.62"], "deepest_minimum": ["Al 1.36 -1.84 0.00", "W 5.48 -1.25 0.00", "W 3.39 2.46 0.00", "Se 5.03 0.94 1.58", "Se 5.03 0.94 -1.58", "W -0.04 2.15 0.00", "Se 1.74 1.26 1.62", "Se 1.74 1.26 -1.62", "Se -0.01 4.08 1.64", "Se -0.01 4.08 -1.64", "W -0.11 -4.14 0.00", "Se 1.68 -5.01 1.64", "Se 1.68 -5.01 -1.64", "W -1.91 -1.10 0.00", "Se -0.29 -2.15 1.69", "Se -0.29 -2.15 -1.69", "W 3.43 -4.09 0.00", "W 3.15 -0.11 0.00", "Se 3.62 -2.07 1.63", "Se 3.62 -2.07 -1.63", "Se -3.57 -2.06 1.64", "Se -3.57 -2.06 -1.64", "W -3.42 1.94 0.00", "Se -1.69 0.95 1.59", "Se -1.69 0.95 -1.59"], "top_of_the_path": ["Al 1.22 -1.30 1.94", "W 5.24 -1.01 -0.10", "W 3.48 2.04 -0.08", "Se 5.20 1.00 1.52", "Se 5.19 1.00 -1.70", "W -0.02 2.03 0.04", "Se 1.78 1.13 1.64", "Se 1.70 1.15 -1.69", "Se 0.01 4.02 1.63", "Se -0.01 3.97 -1.62", "W -0.07 -4.01 0.21", "Se 1.75 -4.97 1.70", "Se 1.64 -4.90 -1.52", "W -1.87 -1.03 0.20", "Se -0.73 -2.34 2.27", "Se 0.06 -1.92 -1.26", "W 3.46 -3.97 0.02", "W 2.17 -0.81 -0.21", "Se 3.62 -1.99 1.63", "Se 3.61 -2.10 -1.76", "Se -3.67 -2.02 1.70", "Se -3.44 -1.98 -1.55", "W -3.44 1.98 0.04", "Se -1.74 1.03 1.70", "Se -1.72 0.91 -1.51"]}, "run_times": ["relaxation with r²SCAN+rVV10 in our DFT code (3 atoms): 8 s on 8 vCPUs (AMD EPYC).", "starting structures, relaxed by the learned potential PET-MAD-S 1.6 (81 atoms): 47 s on 4 vCPUs (AMD EPYC).", "r²SCAN+rVV10 relaxations in our DFT code, with searches for lower electronic states, 8 runs (81 to 82 atoms): 143 to 2,364 s each on 16 vCPUs (AMD EPYC, Intel Xeon).", "a search for resting places and paths, by the learned potential PET-MAD-S 1.6 (82 atoms): 464 s on 8 vCPUs (AMD EPYC).", "r²SCAN+rVV10 climbing elastic band in our DFT code, with a search for lower electronic states at its top, 2 runs (82 atoms): 2,264 to 3,774 s each on 16 vCPUs (AMD EPYC).", "single points in our DFT code, with searches for lower electronic states, by r²SCAN+rVV10, rev-vdW-DF2, RPBE, 5 runs (1 to 82 atoms): 148 to 3,172 s each on 16 vCPUs (AMD EPYC, Intel Xeon).", "HSE06+rVV10 single point in our DFT code, started from r²SCAN+rVV10's, with searches for lower electronic states, 3 runs (82 atoms): 2,782 to 9,439 s each on 16 vCPUs (Intel Xeon, Intel Xeon 6975P-C).", "single points in our DFT code, with searches for lower electronic states, by r²SCAN+rVV10 (81 atoms): 211 s on 16 vCPUs (AMD EPYC).", "HSE06+rVV10 single point in our DFT code, started from r²SCAN+rVV10's, with searches for lower electronic states, 2 runs (1 to 81 atoms): 21 to 45 s each on one H200.", "r²SCAN+rVV10 relaxation of the solid metal in our DFT code (1 atoms): 6 s on 8 vCPUs (AMD EPYC)."]}